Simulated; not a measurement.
{"formula": "SeS2", "space_group": "P1", "property": "Seebeck coefficient against doping and temperature", "of": {"carriers": "electrons"}, "method": {"name": "Boltzmann equation at a constant relaxation time, on r²SCAN's bands with spin–orbit coupling and without rVV10", "program": "The DFT code and BoltzTraP2 26.3.1", "known_error": "In our only tests with gaps over 1 eV in r²SCAN, on three oxides and TiCoSb, whose gaps reach 2.2 eV, it fell short of all 14 measured coefficients, typically by a third."}, "notes": ["BoltzTraP2 interpolated the bands from 537 k-points that symmetry leaves distinct, and misses further points near the edges by about 1 meV.", "Each mass is that of one parabolic band with as many electrons and the same conductivity or Seebeck coefficient.", "The values without an axis are for grains of all orientations side by side. In so low a symmetry the axes are the conductivity's principal ones, which are found anew at each doping and temperature.", "While one sign of carrier conducts, the coefficient depends on how the relaxation time changes with energy, and not on its length. The second set of values has scattering in proportion to the density of states, which in doped crystals missed measurements by more, nearly always falling short, and sometimes had the wrong sign.", "Doping only moves the Fermi level in the static crystal's bands, which is crude at 10²¹ per cm³. Phonon drag and polarons are left out, and whether the crystal can be so doped or so heated isn't calculated.", "The remaining notes are on the crystal's structure and ground state.", "The gap in r²SCAN+rVV10 is typically 20 to 30% too narrow, by our tests."], "caution": "Some of these results are doubtful; see the notes after them.", "values": {"net_doping_per_cm3": [1e+18, 1e+19, 1e+20, 1e+21], "seebeck_coefficient_microvolt_per_K": {"300 K": [-492, -297, -131, -61], "600 K": [-612, -415, -232, -108], "900 K": [-688, -490, -299, -138]}, "seebeck_coefficient_with_scattering_by_density_of_states_microvolt_per_K": {"300 K": [-426, -233, -72, -3], "600 K": [-523, -326, -141, -34], "900 K": [-590, -392, -202, -67]}, "seebeck_coefficient_by_axis_microvolt_per_K": {"best conducting": {"300 K": [-498, -304, -138, -69], "600 K": [-624, -428, -244, -118], "900 K": [-702, -504, -312, -146]}, "second": {"300 K": [-482, -287, -117, -23], "600 K": [-579, -382, -194, -54], "900 K": [-640, -442, -249, -89]}, "third": {"300 K": [-473, -278, -113, -35], "600 K": [-590, -393, -210, -82], "900 K": [-667, -469, -278, -129]}}, "conductivity_over_relaxation_time_1e18_per_ohm_m_s": {"300 K": [0.037, 0.36, 3.4, 24], "600 K": [0.031, 0.31, 2.9, 23], "900 K": [0.026, 0.26, 2.5, 21]}, "conductivity_over_relaxation_time_by_axis_1e18_per_ohm_m_s": {"best conducting": {"300 K": [0.072, 0.72, 7.0, 57], "600 K": [0.066, 0.66, 6.4, 56], "900 K": [0.059, 0.59, 5.8, 52]}, "second": {"300 K": [0.028, 0.28, 2.4, 10], "600 K": [0.02, 0.2, 1.8, 8.9], "900 K": [0.014, 0.14, 1.3, 7.6]}, "third": {"300 K": [0.0096, 0.094, 0.76, 3.6], "600 K": [0.0069, 0.068, 0.61, 3.4], "900 K": [0.0053, 0.052, 0.49, 3.3]}}, "undoped_seebeck_coefficient_microvolt_per_K": {"900 K": -358}, "undoped_seebeck_coefficient_with_scattering_by_density_of_states_microvolt_per_K": {"900 K": -748}, "undoped_seebeck_coefficient_by_axis_microvolt_per_K": {"best conducting": {"900 K": -653}, "second": {"900 K": 186}, "third": {"900 K": 49}}, "undoped_conductivity_over_relaxation_time_1e18_per_ohm_m_s": {"900 K": 0.00019}, "undoped_conductivity_over_relaxation_time_by_axis_1e18_per_ohm_m_s": {"best conducting": {"900 K": 0.00036}, "second": {"900 K": 0.00016}, "third": {"900 K": 5e-05}}, "undoped_carriers_of_each_sign_per_cm3": {"900 K": 4700000000000000.0}, "fermi_level_above_the_conduction_band_bottom_eV": {"300 K": [-0.08, -0.02, 0.07, 0.24], "600 K": [-0.23, -0.11, 0.02, 0.22], "900 K": [-0.41, -0.23, -0.04, 0.19]}, "conductivity_mass_in_electron_masses": {"300 K": [0.77, 0.78, 0.83, 1.2], "600 K": [0.91, 0.91, 0.96, 1.2], "900 K": [1.1, 1.1, 1.1, 1.3]}, "seebeck_mass_in_electron_masses": {"300 K": [0.99, 1.0, 1.1, 2.1], "600 K": [1.3, 1.3, 1.4, 2.0], "900 K": [1.5, 1.5, 1.6, 1.8]}, "highest_power_factor_over_relaxation_time_1e10_W_per_m_K2_s": {"300 K": 8.8, "600 K": 26, "900 K": 41}, "doping_at_that_power_factor_per_cm3": {"300 K": 1e+21, "600 K": 1e+21, "900 K": 9e+20}, "seebeck_coefficient_at_that_power_factor_microvolt_per_K": {"300 K": -61, "600 K": -108, "900 K": -146}, "with_a_coefficient_of_at_least_100_microvolt_per_K": {"highest_power_factor_over_relaxation_time_1e10_W_per_m_K2_s": {"300 K": 6.1}, "doping_at_that_power_factor_per_cm3": {"300 K": 2e+20}, "seebeck_coefficient_at_that_power_factor_microvolt_per_K": {"300 K": -101}}, "gap_of_these_bands_eV": 1.74}, "structure": {"cell": {"a": 4.532, "b": 6.285, "c": 6.257, "alpha": 78.89, "beta": 88.56, "gamma": 69.65}, "sites": [["Se", "1a", 0, 0, 0], ["Se", "1a", 0.0176, 0.0066, 0.3744], ["S", "1a", 0.1636, 0.3077, 0.3815], ["S", "1a", 0.5703, 0.2996, 0.8747], ["S", "1a", 0.7155, 0.5695, 0.7451], ["S", "1a", 0.752, 0.5701, 0.4123]], "relaxed_in": "r²SCAN+rVV10", "starting_structure": "a calculated one from the Alexandria database"}, "ground_state": {"method": "r²SCAN+rVV10", "program": "dft", "energy_above_hull_meV_per_atom": 45, "magnetic_order": "none"}, "notes_on_the_results": {"notes": ["The bands have a gap of 1.74 eV, against a gap of 1.77 eV without spin–orbit coupling.", "Within 0.3 eV of their bottom, the conduction bands have minima at the zone-boundary point k = (0, 0.5, 0.5) (one valley). Here k is in the reciprocal axes of the conventional cell. Valleys with a barrier of under 15 meV between them count as one.", "The undoped values hang on the gap, and the coefficient above all on the assumption that electrons and holes have the same relaxation time. At 900 K they hold only for a perfect crystal, since a real one's defects can outnumber so few carriers. At 900 K the coefficient can be tens of μV/K off, since the sums count no state over 18 kT from the Fermi level. At 300 and 600 K the gap is too wide for the sums to give them.", "The highest power factor is sought among the dopings of 10¹⁷ to 10²¹ per cm³ that give the coefficient the carriers' own sign, and leave the Fermi level within 0.5 eV of the gap. At 300 and 600 K it is still rising at one of those limits. At 300 K its coefficient is under 100 μV/K in size, so the carriers' own conduction of heat would leave a poor thermoelectric."]}, "run_times": {"this_property": ["r²SCAN single point, 2 runs (6 atoms): 8 s (60 k-points) and 18 s (240 k-points) on 4 vCPUs (AMD EPYC).", "r²SCAN single point with band energies (6 atoms, 60 k-points, bands at 214 k-points): 9 s on 16 vCPUs (AMD EPYC).", "r²SCAN single point with band energies, 2 runs (6 atoms, 60 k-points): 6 s (bands at 15 k-points) and 12 s (bands at 75 k-points) on 4 vCPUs (AMD EPYC).", "r²SCAN+SOC single point with band energies, 3 runs (6 atoms, 60 k-points): from 20 s (bands at 122 k-points) to 30 s (bands at 303 k-points) on 16 vCPUs (AMD EPYC), summing to 74 s.", "BoltzTraP2, band interpolation and Boltzmann transport (6 atoms, 14 bands, 537 irreducible k-points): 13 s on 4 vCPUs (AMD EPYC).", "BoltzTraP2, band interpolation and search for valleys (6 atoms, 14 bands, 537 irreducible k-points): 8 s on 4 vCPUs (AMD EPYC).", "Together these used 26 vCPU-minutes."]}}